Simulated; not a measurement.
{"formula": "BaNbV2O8", "space_group": "P-3m1", "property": "magnetic ordering temperature, exchange couplings and magnons", "method": {"name": "r²SCAN linear response, with a classical Monte Carlo", "program": "The DFT code and UppASD 6.0.2"}, "notes": ["These values belong to the calculated collinear order, which may well not be the real one, and another order would have others.", "The spins are turned slightly, with all the electrons free to relax, and the energy is mapped on E = −Σ J e·e over pairs of unit vectors, so a positive J favours parallel spins.", "The response leaves out the U with which the crystal was relaxed.", "The model leaves out anisotropy, which can hold a collinear order against a small gain.", "The Curie–Weiss temperature is much rougher than an ordering temperature, and can have the wrong sign where couplings compete.", "A coupling's neighbours are the number of such pairs that an atom of its first site has, on average.", "The remaining notes are on the crystal's structure and ground state.", "r²SCAN+U can choose the wrong magnetic order, or give one to a crystal that really has none."], "caution": "Some of these results are doubtful; see the notes after them.", "values": {"curie_temperature_K": null, "mean_field_temperature_K": 319, "curie_weiss_temperature_K": 309, "model_keeps_the_order": false, "magnon_bandwidth_meV": null, "mean_spins_with_what_they_induce_μB": {"Nb": 0.46, "V": 0.27}, "chief_couplings": [{"pair": "Nb–V", "distance_Å": 3.69, "neighbours": 6, "J_meV": 20.4}, {"pair": "Nb–V", "distance_Å": 6.69, "neighbours": 6, "J_meV": -2.7}, {"pair": "V–V", "distance_Å": 4.82, "neighbours": 3, "J_meV": 0.8}, {"pair": "V–V", "distance_Å": 7.37, "neighbours": 3, "J_meV": 3.9}, {"pair": "V–V", "distance_Å": 12.16, "neighbours": 6, "J_meV": -0.12}, {"pair": "V–V", "distance_Å": 12.16, "neighbours": 6, "J_meV": -0.01}, {"pair": "Nb–Nb", "distance_Å": 5.58, "neighbours": 6, "J_meV": 1.0}]}, "structure": {"cell": {"a": 5.579, "c": 7.213}, "sites": [["Ba", "1a", 0, 0, 0], ["Nb", "1b", 0, 0, 0.5], ["V", "2d", "1/3", "2/3", 0.2515], ["O", "2d", "1/3", "2/3", 0.0228], ["O", "6i", 0.1621, 0.8379, 0.3308]], "relaxed_in": "r²SCAN+U (U = 1 eV on V)", "starting_structure": "a calculated one from the Alexandria database"}, "ground_state": {"method": "r²SCAN+U", "program": "dft", "energy_above_hull_meV_per_atom": 64, "magnetic_order": "ferromagnetic", "kind_of_order_is_decided_in_this_method": false}, "notes_on_the_results": {"notes": ["An oxide or a halide without a gap is often a false metal, whose couplings can be far from the real crystal's.", "In this calculation it is a metal.", "All of one atom's couplings add up to: Nb +110, V +63.7 meV. The model fades them out between 12 and 24 Å, and each sum is of the faded ones, though the chief couplings are given whole.", "Cooled in UppASD, the model ends in another collinear order, 0.09 meV per spin below this order. That gain is 0.2% of the cooled state's energy. In that state the Nb–V pairs at 9.56 Å that are parallel in this order have a mean cosine of −1.00, and the V–V pairs at 12.16 Å that are parallel in this order have a mean cosine of 0.00.", "In a classical Monte Carlo (UppASD) the cooled state orders at 108 K, against 319 K in mean field. Since that state isn't the collinear order that was calculated, only the mean-field figure, which is nearly the same for both, is given as a value. In one direction its order has next to no stiffness, since its layers or chains are hardly coupled or since couplings cancel, and a lone layer or chain of such spins never quite orders. So the Monte Carlo's figure is only an estimate: the temperature at which the order spreads across the finite sample that was simulated, or across one of its layers. Whether and where the real crystal orders would depend on its anisotropy and on quantum fluctuations, which are left out.", "The response is on a k-mesh of 525 points, with a smearing of 0.1 eV.", "A metal's distant couplings converge slowly. In our test on 142 metals of up to 16 atoms, by the force theorem, a k-mesh 1.5 times as fine, with the couplings faded out by 36 Å, changed the mean-field temperature by a median 1%. It changed those stiffnesses and magnon speeds that we would give as values by a median 3%, and one in ten by over 14%, and it reversed the order's stability against small turns in 9 of the metals.", "The remaining notes are on the crystal's structure and ground state.", "The magnetic order is undecided, since the lowest states are too close to rank with confidence.", "The Nb and V ions lie on a symmetry axis and, by a rough count from the net moment, may have their d level partly filled, and no run started from a Jahn–Teller distortion that alternates from ion to ion. So r²SCAN+U could have missed a gap that needs such a distortion, or an order of the orbitals or charges.", "The ground state's Fermi level lies about 0.6 eV above a gap of about 2.5 eV, with 1 electron between them for every 12 atoms.", "The crystal comes out as a metal with its U, which suits insulators: a U favours moments, and an order of charges or orbitals that would open a gap can be missed."]}, "run_times": {"this_property": ["r²SCAN single point (12 atoms, 100 k-points, spin-polarised, light settings): 15 s on 4 vCPUs (Intel Xeon).", "r²SCAN single point with exchange couplings (12 atoms, 525 k-points, spin-polarised): 12 min on 8 vCPUs (Intel Xeon).", "UppASD, classical Heisenberg Monte Carlo temperature scan with the model's ground state (3 spins and 1,323 couplings per cell, supercells of some thousands of spins): 22 min on 2 vCPUs (AMD EPYC).", "Together these used 2.3 vCPU-hours."]}}